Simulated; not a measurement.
{"formula": "RhCuGe", "space_group": "P4/nmm", "property": "plasma frequency and Fermi velocity", "method": {"name": "r²SCAN", "program": "The DFT code and BoltzTraP2 26.3.1", "known_error": "In our tests on 28 metals, its plasma frequencies missed the measured ones by 13% in the median and were mostly too high, most of all in the magnets Fe and FeSn, at 1.7 and 2.6 times the measured."}, "notes": ["BoltzTraP2 interpolated the bands from 1477 irreducible k-points. The sums over the Fermi surface are at 300 K, without spin–orbit coupling. The plasma frequency is Drude's, unscreened. All electrons are taken to have one mean free path λ, which isn't calculated. Correlations that make electrons heavier are left out."], "structure": {"origin_choice": 2, "cell": {"a": 3.569, "c": 6.331}, "sites": [["Rh", "2c", 0.25, 0.25, 0.3461], ["Cu", "2a", 0.75, 0.25, 0], ["Ge", "2c", 0.25, 0.25, 0.7251]], "relaxed_in": "r²SCAN", "starting_structure": "a calculated one from the Alexandria database"}, "values": {"plasma_frequency_eV": 4.08, "rms_fermi_velocity_1e5_m_per_s": 7.97, "resistivity_times_mean_free_path_1e-16_ohm_m2": 24.8, "lowest_plasma_frequency_eV": 3.3, "highest_plasma_frequency_eV": 4.42, "resistivity_times_mean_free_path_along_best_axis_1e-16_ohm_m2": 21.7, "resistivity_times_mean_free_path_along_worst_axis_1e-16_ohm_m2": 34.7}, "ground_state": {"method": "r²SCAN", "program": "dft", "energy_above_hull_meV_per_atom": 55, "magnetic_order": "none"}, "notes_on_the_results": {"notes": ["The plasma frequency is 4.42 eV in the ab plane and 3.30 along c, with a root mean square of 4.08. On their own k-mesh, these sums have 0.13 states per eV and atom at the Fermi level.", "The resistivity times λ is 21.7 × 10⁻¹⁶ Ω m² in the ab plane and 34.7 along c, with a harmonic mean of 24.8."]}, "run_times": {"this_property": ["r²SCAN single point with band energies, 5 runs (6 atoms, 512 k-points): from 10 s (bands at 90 k-points) to 23 s (bands at 320 k-points) on 4 vCPUs (AMD EPYC), summing to 94 s.", "r²SCAN single point with band energies, 2 runs (6 atoms, 512 k-points): 6 s (bands at 555 k-points) and 14 s (bands at 1,477 k-points) on 16 vCPUs (AMD EPYC).", "BoltzTraP2, band interpolation and Boltzmann transport, 4 runs (6 atoms): from 10 s (4 bands, 555 irreducible k-points) to 19 s (4 bands, 1,477 irreducible k-points) on 4 vCPUs (AMD EPYC), summing to 56 s.", "Together these used 15 vCPU-minutes."]}}